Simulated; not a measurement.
{"formula": "Cr2CoIr", "space_group": "P4/mmm", "property": "magnetic ordering temperature, exchange couplings and magnons", "method": {"name": "r²SCAN linear response, with a classical Monte Carlo", "program": "The DFT code and UppASD 6.0.2"}, "notes": ["The spins are turned slightly, with all the electrons free to relax, and the energy is mapped on E = −Σ J e·e over pairs of unit vectors, so a positive J favours parallel spins.", "The response is on a k-mesh of 2,000 points, with 52 empty bands and a smearing of 0.1 eV.", "The model leaves out anisotropy, which can hold a collinear order against a small gain.", "The Curie–Weiss temperature is much rougher than an ordering temperature, and can have the wrong sign where couplings compete.", "A coupling's neighbours are the number of such pairs that an atom of its first site has, on average.", "The values leave out spin–orbit coupling.", "The remaining notes are on the crystal's structure and ground state.", "r²SCAN puts the magnetic metals Cr, Fe and Co too low in energy beside many of their compounds, so one that has been made can seem unstable, most of all where that element is among its competing phases.", "r²SCAN can give a metal moments that are too large, or that the real one lacks, and can choose the wrong order.", "r²SCAN's large moments on Cr made several metals' volumes over 5% too large in our tests."], "caution": "Some of these results are doubtful; see the notes after them.", "structure": {"cell": {"a": 3.656, "c": 3.801}, "sites": [["Cr", "2e", 0, 0.5, 0.5], ["Co", "1a", 0, 0, 0], ["Ir", "1c", 0.5, 0.5, 0]], "relaxed_in": "r²SCAN", "starting_structure": "a calculated one from the Alexandria database"}, "values": {"curie_temperature_K": null, "mean_field_temperature_K": null, "curie_weiss_temperature_K": -2320, "model_keeps_the_order": false, "magnon_bandwidth_meV": null, "mean_spins_with_what_they_induce_μB": {"Cr": 2.55, "Co": 1.25}, "chief_couplings": [{"pair": "Cr–Cr", "distance_Å": 2.59, "neighbours": 4, "spins": "opposed", "J_meV": -111.7}, {"pair": "Cr–Cr", "distance_Å": 3.66, "neighbours": 3, "spins": "parallel", "J_meV": -13.1}, {"pair": "Cr–Cr", "distance_Å": 3.66, "neighbours": 1, "spins": "parallel", "J_meV": -1.3}, {"pair": "Cr–Cr", "distance_Å": 3.8, "neighbours": 1, "spins": "parallel", "J_meV": -14.1}, {"pair": "Cr–Cr", "distance_Å": 3.8, "neighbours": 1, "spins": "parallel", "J_meV": -4.3}, {"pair": "Cr–Cr", "distance_Å": 4.6, "neighbours": 8, "spins": "opposed", "J_meV": -17.4}, {"pair": "Cr–Cr", "distance_Å": 5.27, "neighbours": 2, "spins": "parallel", "J_meV": 14.1}, {"pair": "Cr–Cr", "distance_Å": 5.27, "neighbours": 6, "spins": "parallel", "J_meV": 9.1}, {"pair": "Cr–Co", "distance_Å": 2.64, "neighbours": 2, "spins": "opposed", "J_meV": -21.8}, {"pair": "Cr–Co", "distance_Å": 2.64, "neighbours": 2, "spins": "parallel", "J_meV": -13.9}, {"pair": "Cr–Co", "distance_Å": 4.51, "neighbours": 8, "spins": "half opposed", "J_meV": -6.5}, {"pair": "Co–Co", "distance_Å": 3.66, "neighbours": 2, "spins": "parallel", "J_meV": 4.8}, {"pair": "Co–Co", "distance_Å": 3.66, "neighbours": 2, "spins": "parallel", "J_meV": -0.1}, {"pair": "Co–Co", "distance_Å": 3.8, "neighbours": 2, "spins": "parallel", "J_meV": 1.4}]}, "ground_state": {"method": "r²SCAN", "program": "dft", "energy_above_hull_meV_per_atom": 105, "magnetic_order": "ferrimagnetic"}, "notes_on_the_results": {"notes": ["In this calculation it is a metal. The moment on Ir (0.12 μB) counts as induced, and not as a spin.", "All of one atom's couplings add up to: Cr +573, Co +29.9 meV. In such a sum each counts as positive where it favours this order. The model fades them out between 7 and 14 Å, and each sum is of the faded ones, though the chief couplings are given whole. Pairs that the crystal's symmetry relates have different couplings in this order, which no Heisenberg model on a rigid lattice would give. One cause may be that the order strains the cell, so that the pairs' lengths differ from those listed by up to 0.05 Å. The couplings are therefore averaged, and then add up to: Cr +563, Co +9.52 meV. In the model, parallel spins lie 452 meV per spin above this order, with the structure held.", "Cooled in UppASD, the model ends in a spiral or canted state, 4.0 meV per spin below this order. That gain is 2.1% of the cooled state's energy. In that state the Cr–Co pairs at 2.64 Å that are parallel in this order have a mean cosine of −0.10, and the Cr–Co pairs at 2.64 Å that are opposed in this order have a mean cosine of −0.11. That is for the averaged couplings. With those that were calculated, a small turn lowers this order's energy.", "In a classical Monte Carlo (UppASD) the cooled state orders at 1610 K, against 2180 K in mean field. Since that state isn't the collinear order that was calculated, neither of its temperatures is given as a value. Couplings from small turns may not hold so far from the calculated order, so they suggest only that turning some spins would lower it. In a ferrimagnet the Curie–Weiss temperature describes only the susceptibility far above the transition, and says little about the transition itself.", "The remaining notes are on the crystal's structure and ground state.", "In its magnetic order, a distortion strains the crystal by up to 1.4%, which is averaged out in the structure that is given."]}, "run_times": {"this_property": ["r²SCAN single point (4 atoms, 300 k-points, spin-polarised, light settings): 11 s on 4 vCPUs (Intel Xeon).", "r²SCAN single point with exchange couplings (4 atoms, 2,000 k-points, spin-polarised): 25 min on 16 vCPUs (Intel Xeon).", "UppASD, classical Heisenberg Monte Carlo temperature scan with the model's ground state (3 spins and 1,055 couplings per cell, supercells of some thousands of spins): 58 s on 16 vCPUs (AMD EPYC).", "Together these used 7.0 vCPU-hours."]}}